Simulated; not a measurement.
{"material": "amorphous La₄₀Hf₃₃Al₂₇ oxide", "family": "amorphous high-κ oxides", "design": {"base": "La", "second": "Hf", "second_percent": 33, "third": "Al", "third_percent": 27, "fourth": null, "fourth_percent": 0, "nitrogen": 0}, "nominal_atomic_percent": {"Al": 10.13, "Hf": 12.38, "La": 15.01, "O": 62.48}, "method": "One cell of this glass, which learned potentials quenched from the melt and DFT then relaxed. One cell's values scatter about the glass's. Springs kept the hot anions from pairing. So fast a quench leaves more disorder than a real glass has, and the composition may really crystallise or unmix. VASP then calculated the cells in r²SCAN+rVV10 at one k-point, without spin. A cell counts as relaxed if no force is over 0.15 eV/Å. A learned potential proposes how the ions follow a strain or a field, and directions in which it slides are pinned. That can leave one cell's modulus a fifth too high. The moduli are Voigt's averages, an upper bound. Neighbours are counted within 1.32 times the cation's usual distance to its three nearest anions, and their means are over the cations. The mean bond length averages each kind of bond's median. The formation energy is from the elements' crystals and molecules, whose runs had their own cutoff and k-meshes, with no correction. The electrons' responses are plain r²SCAN's. The spectrum is of independent electrons on a finer mesh, with the empty bands raised by HSE06's shift. Tauc's line is fitted where α is 30,000 to 200,000 per cm, and no gap is given where it ends well below the cells' lowest transitions. The index is at 633 nm, from ε∞ in a finite field, with that spectrum's dispersion.", "check_against_measurements": {"summary": "Against measurements on dense films and bulk glasses of oxides and oxynitrides, this method's mean error, and its root-mean-square error in a change, were: density 1% low and 5% (45 cases); Young's modulus 18% low and 21% (29 cases); index 1% high and 3% (34 cases); dielectric constant κ 3% low and 37% (76 cases); Tauc gap 13% low and 23% (31 cases, and 1 with no value). Over amorphous materials of all sorts, they were 1% high and 2% for 50 bond lengths, and 1% high and 13% for 53 coordination numbers. No formation energy or thermal conductivity was compared.", "properties": {"density": {"bar": "met", "least_change_taken_as_resolved": "12%"}, "Young's modulus": {"bar": "missed, with an error in a change of 21% (23% among films), against a bar of 11% and 64% for predicting no change", "least_change_taken_as_resolved": "26%"}, "refractive index": {"bar": "missed, with an error in a change of 4.1% among films, against a bar of 3.5% and 19% for predicting no change", "least_change_taken_as_resolved": "7%"}, "dielectric constant κ": {"bar": "missed, with an error in a change of 37% (45% among films), against a bar of 15% and 90% for predicting no change", "least_change_taken_as_resolved": "57%"}, "Tauc gap": {"bar": "missed, with an error in a change of 23%, against a bar of 9% and 39% for predicting no change", "least_change_taken_as_resolved": "26%"}, "mean bond length": {"bar": "missed, with an error in a change of 2.7% among films, against a bar of 2% and 22% for predicting no change", "least_change_taken_as_resolved": "4%"}, "mean coordination number": {"bar": "missed, with an error in a change of 13% (15% among films), against a bar of 10% and 69% for predicting no change", "least_change_taken_as_resolved": "17%"}}}, "known_limit": "In the comparison with measurements, five of nine films with much La or Zr had a calculated κ of 1.6 to 1.8 times the measured one, though two of LaLuO₃ had a third too little. So a rise in κ that comes from adding either may not be real.", "atoms_in_the_cell": {"Al": 10, "Hf": 12, "La": 16, "O": 63}, "density_g_per_cm3": 6.772, "youngs_modulus_gpa": 124.464, "mean_coordination": 6.184, "mean_bond_length_angstrom": 2.243, "formation_energy_ev_per_atom": -3.643, "static_dielectric_constant": 20.443, "refractive_index": 2.002, "tauc_gap_ev": 5.422, "bulk_modulus_gpa": 115.137, "shear_modulus_gpa": 47.151, "electronic_dielectric_constant": 3.901, "hse06_gap_between_levels_at_gamma_ev": 5.345, "failures": [], "structure_from_the_learned_potential": {"cubic_cell_side_angstrom": 11.165, "positions_angstrom": {"Al": [[6.329, 7.767, 3.973], [4.986, 2.92, 7.5], [9.894, 1.388, 0.342], [10.491, 6.02, 9.381], [3.675, 6.447, 3.343], [2.103, 2.345, 7.946], [2.735, 4.071, 5.272], [10.936, 3.313, 9.031], [8.981, 4.106, 0.215], [1.392, 2.113, 11.026]], "Hf": [[5.954, 8.119, 9.82], [0.936, 6.361, 6.819], [1.685, 10.541, 0.955], [8.895, 9.627, 2.397], [7.718, 10.67, 10.468], [7.235, 4.993, 8.378], [6.176, 2.469, 10.354], [8.217, 1.497, 8.265], [8.714, 7.141, 0.258], [0.675, 6.855, 1.528], [10.073, 0.024, 5.068], [6.208, 5.18, 1.427]], "La": [[0.563, 3.108, 2.781], [4.13, 2.309, 2.003], [3.213, 0.712, 5.388], [3.193, 4.737, 10.289], [8.775, 7.909, 7.204], [4.914, 9.944, 2.035], [6.46, 10.894, 5.535], [0.201, 10.941, 8.132], [1.478, 9.037, 4.134], [6.26, 4.384, 5.036], [4.107, 11.1, 9.62], [9.257, 6.033, 3.764], [10.019, 3.567, 6.113], [7.996, 1.974, 2.926], [1.974, 8.074, 9.744], [4.333, 7.611, 6.715]], "O": [[6.575, 6.906, 0.181], [2.107, 7.808, 6.031], [5.422, 4.623, 7.184], [0.375, 2.238, 7.517], [6.473, 0.538, 9.06], [2.666, 10.773, 2.805], [10.388, 4.453, 10.403], [2.065, 6.416, 0.163], [8.465, 3.849, 4.286], [1.088, 10.185, 10.098], [2.027, 6.937, 3.074], [3.877, 5.349, 4.763], [6.173, 3.512, 2.663], [11.126, 7.462, 8.338], [10.407, 6.779, 5.706], [2.059, 3.381, 0.946], [6.769, 6.15, 3.426], [11.153, 4.919, 8.087], [4.42, 5.789, 1.921], [2.772, 1.012, 0.06], [6.72, 2.956, 8.335], [5.932, 9.794, 11.022], [9.204, 11.077, 9.08], [8.076, 5.268, 6.636], [4.394, 2.495, 9.152], [8.184, 1.683, 10.546], [0.399, 1.097, 1.189], [10.361, 1.882, 4.237], [5.04, 3.845, 0.267], [10.443, 9.74, 3.689], [4.232, 8.694, 8.903], [7.374, 4.195, 10.568], [4.402, 10.013, 6.018], [5.348, 0.551, 3.58], [7.472, 9.053, 9.029], [0.912, 10.993, 5.56], [8.66, 1.225, 6.345], [9.533, 2.855, 1.33], [11.037, 5.277, 2.502], [8.294, 11.043, 3.919], [1.118, 4.679, 5.538], [0.813, 8.876, 1.628], [10.955, 1.819, 10.126], [9.727, 9.869, 6.571], [8.709, 6.345, 9.347], [10.685, 7.003, 10.91], [4.573, 7.937, 3.785], [5.641, 1.144, 0.592], [5.423, 1.848, 6.148], [6.127, 6.675, 8.435], [3.313, 9.528, 0.33], [2.603, 6.285, 8.226], [6.792, 8.118, 5.626], [2.733, 2.81, 4.013], [7.049, 8.941, 2.881], [3.161, 3.129, 6.766], [1.702, 3.16, 9.475], [2.558, 0.654, 7.902], [8.891, 0.163, 1.216], [9.231, 3.213, 8.338], [8.425, 5.387, 1.343], [9.61, 7.646, 2.127], [8.512, 9.085, 0.369]]}}, "structure_relaxed_by_dft": {"cubic_cell_side_angstrom": 11.143, "positions_angstrom": {"Al": [[6.306, 7.752, 3.956], [4.979, 2.918, 7.483], [9.862, 1.389, 0.338], [10.468, 6.016, 9.358], [3.66, 6.432, 3.322], [2.113, 2.346, 7.942], [2.731, 4.073, 5.265], [10.913, 3.315, 9.017], [8.962, 4.1, 0.225], [1.388, 2.111, 11.008]], "Hf": [[5.943, 8.101, 9.796], [0.923, 6.356, 6.798], [1.679, 10.531, 0.963], [8.903, 9.597, 2.386], [7.699, 10.653, 10.457], [7.245, 4.967, 8.34], [6.158, 2.469, 10.331], [8.197, 1.493, 8.247], [8.689, 7.12, 0.254], [0.647, 6.85, 1.536], [10.063, 0.011, 5.057], [6.192, 5.172, 1.421]], "La": [[0.556, 3.109, 2.787], [4.119, 2.29, 2.005], [3.2, 0.712, 5.385], [3.174, 4.74, 10.3], [8.734, 7.884, 7.191], [4.913, 9.92, 2.023], [6.462, 10.851, 5.514], [0.196, 10.915, 8.116], [1.503, 9.017, 4.13], [6.259, 4.342, 5.01], [4.103, 11.071, 9.6], [9.216, 6.02, 3.77], [10.008, 3.545, 6.104], [7.949, 1.947, 2.915], [1.958, 8.067, 9.732], [4.333, 7.55, 6.724]], "O": [[6.541, 6.884, 0.185], [2.114, 7.788, 6.024], [5.425, 4.622, 7.163], [0.379, 2.233, 7.512], [6.463, 0.532, 9.031], [2.673, 10.776, 2.805], [10.366, 4.454, 10.385], [2.046, 6.424, 0.17], [8.449, 3.822, 4.255], [1.083, 10.182, 10.09], [2.008, 6.92, 3.068], [3.87, 5.351, 4.758], [6.149, 3.493, 2.657], [11.096, 7.456, 8.313], [10.396, 6.796, 5.673], [2.043, 3.379, 0.955], [6.736, 6.129, 3.413], [11.128, 4.915, 8.07], [4.384, 5.757, 1.897], [2.775, 1.019, 0.071], [6.705, 2.948, 8.314], [5.92, 9.764, 10.997], [9.194, 11.071, 9.079], [8.081, 5.255, 6.59], [4.376, 2.498, 9.123], [8.164, 1.696, 10.52], [0.395, 1.096, 1.191], [10.377, 1.867, 4.25], [5.026, 3.828, 0.259], [10.447, 9.711, 3.685], [4.224, 8.674, 8.877], [7.353, 4.193, 10.553], [4.398, 9.998, 5.984], [5.379, 0.57, 3.555], [7.466, 9.037, 9.012], [0.918, 10.943, 5.58], [8.653, 1.236, 6.328], [9.5, 2.845, 1.336], [10.997, 5.264, 2.509], [8.298, 11.006, 3.899], [1.106, 4.658, 5.532], [0.798, 8.871, 1.622], [10.928, 1.83, 10.113], [9.658, 9.868, 6.571], [8.686, 6.325, 9.323], [10.662, 6.995, 10.878], [4.554, 7.928, 3.75], [5.665, 1.124, 0.594], [5.429, 1.85, 6.13], [6.137, 6.665, 8.411], [3.303, 9.504, 0.327], [2.591, 6.263, 8.221], [6.776, 8.103, 5.609], [2.734, 2.816, 4.002], [7.048, 8.915, 2.873], [3.162, 3.131, 6.752], [1.695, 3.158, 9.463], [2.566, 0.654, 7.888], [8.876, 0.154, 1.201], [9.199, 3.224, 8.327], [8.397, 5.38, 1.348], [9.605, 7.621, 2.111], [8.493, 9.06, 0.368]]}}, "run_times": ["melt and quench on the learned potential PET-MAD-S 1.6 (with VASP's single points, to correct its pressure), 6 runs (96 to 101 atoms): 4,398 to 8,342 s each on 4 vCPUs (AMD EPYC, Intel Xeon).", "r²SCAN+rVV10 relaxation in VASP, 6 runs (96 to 101 atoms): 394 to 8,516 s each on 16 vCPUs (AMD EPYC, Intel Xeon).", "r²SCAN response to a field in VASP, 4 runs (96 to 101 atoms): 1,276 to 2,380 s each on 16 vCPUs (AMD EPYC, Intel Xeon).", "r²SCAN+rVV10 force constants in VASP, 4 runs (96 to 101 atoms): 820 to 1,933 s each on 16 vCPUs (AMD EPYC, Intel Xeon).", "r²SCAN+rVV10 elastic constants in VASP, 6 runs (96 to 101 atoms): 1,399 to 3,289 s each on 16 vCPUs (AMD EPYC, Intel Xeon).", "HSE06 levels in VASP, 4 runs (96 to 101 atoms): 340 to 584 s each on 16 vCPUs (AMD EPYC, Intel Xeon).", "r²SCAN optical spectrum in VASP, 4 runs (96 to 101 atoms): 788 to 1,396 s each on 16 vCPUs (AMD EPYC, Intel Xeon)."]}